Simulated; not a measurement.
{"formula": "Ta2MoSi2", "space_group": "P4/mbm", "property": "orbital make-up of the electronic states", "method": {"name": "r²SCAN, with Löwdin's projections of the states", "program": "our DFT code", "known_error": "In our tests on 61 crystals, our DFT code and VASP agreed within 0.05 eV on a centre and 1 point on a share nine times in ten, but another choice of orbitals often changes a share by 10 to 60% of itself, and typically moves a centre by 0.1 eV, or by 0.3 for an early metal's d and 0.7 for a metal's p."}, "notes": ["Our DFT code projects the states on free atoms' orbitals, made orthogonal by Löwdin's method, and our own script averages over energy, so counts and shares are approximate.", "A shell's centre is the mean energy of the middle 80% of its filled states, over all its element's atoms, and its marks are the means around their 10% and 90% points. Its count includes its share of the bonds, so a formally empty shell has one too.", "Energies are from the Fermi level, and states are counted down to −17 eV. A shell may have gaps between its marks, so its centre is a mean and needn't be a level. Weight in a distant band can pull a mark far out, and the centre too.", "Densities of states are of both spins, and are converged to about 5%, except beside narrow peaks and in dips. Those at the Fermi level are averaged over about 0.1 eV, so beside a steep edge they take in its tail.", "The rest of the states lies in shells that aren't named, such as most elements' outer s, or in no orbital, as between the atoms. Most metals' empty p shells aren't projected on, so their neighbours' counts and shares take in part of that weight.", "These states are calculated without spin–orbit coupling, which would split Ta 5d."], "structure": {"cell": {"a": 6.549, "c": 3.539}, "sites": [["Ta", "4g", 0.169, 0.669, 0], ["Mo", "2b", 0, 0, 0.5], ["Si", "4h", 0.3698, 0.8698, 0.5]], "relaxed_in": "r²SCAN", "starting_structure": "a calculated one from the Alexandria database"}, "values": {"filled_shells": {"Ta 5d": {"electrons_per_atom": 4.2, "centre_eV": -3.28, "lower_mark_eV": -7.2, "upper_mark_eV": -0.8}, "Mo 4d": {"electrons_per_atom": 5.4, "centre_eV": -2.74, "lower_mark_eV": -5.8, "upper_mark_eV": -0.6}, "Si 3p": {"electrons_per_atom": 2.8, "centre_eV": -4.66, "lower_mark_eV": -8.0, "upper_mark_eV": -2.3}}, "states_at_the_fermi_level_per_eV_per_atom": 0.51, "mean_states_per_eV_per_atom_in_ranges_from_the_fermi_level": {"−1.5 to 0 eV": 0.4, "−0.3 to 0 eV": 0.5, "0 to 0.3 eV": 0.61, "0 to 1.5 eV": 0.61}, "shares_at_the_fermi_level_percent": {"Ta 5d": 51, "Mo 4d": 37, "Si 3p": 5, "the rest": 7}, "states_at_the_fermi_level_per_eV_per_atom_of_its_element": {"Ta 5d": 0.65, "Mo 4d": 0.94, "Si 3p": 0.069}}, "ground_state": {"method": "r²SCAN", "program": "our DFT code", "energy_above_hull_meV_per_atom": 74, "magnetic_order": "none"}, "notes_on_the_results": {"notes": ["Within 1.5 eV of the Fermi level the density of states, per eV and atom and averaged over about 0.1 eV, is highest (0.89) at +1.45 eV. Within 1.5 eV of the Fermi level it is lowest (0.27) at −1.35 eV."]}, "run_times": {"this_property": ["Our DFT code, r²SCAN single point with density of states (10 atoms, 360 k-points, 1,900-point k-mesh for the density of states): 16 s on 16 vCPUs (AMD EPYC)."]}}